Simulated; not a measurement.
{"formula": "Ti2FeSb", "space_group": "P2_1/m", "property": "altermagnetism and spin splitting", "method": {"name": "r²SCAN", "program": "dft", "known_error": "Its classing of a given order agreed with a second analysis for all 137 antiferromagnets in our tests, so it is as sure as the calculated order and structure."}, "notes": ["These values belong to the calculated collinear order, which may well not be the real one, and another order would have others.", "In the calculated order, spins are opposed in half of the Fe–Fe pairs at 3.95 Å and in half at 4.07 Å. The real crystal's pattern can be another.", "The values leave out spin–orbit coupling.", "The remaining notes are on the crystal's structure and ground state.", "r²SCAN puts the magnetic metals Cr, Fe and Co too low in energy beside many of their compounds, so one that has been made can seem unstable, most of all where that element is among its competing phases.", "r²SCAN can give a metal moments that are too large, or that the real one lacks, and can choose the wrong order."], "caution": "The crystal's structure or ground state is in some doubt; see the notes after the results.", "values": {"is_altermagnet": false, "largest_spin_moment_within_a_sphere_μB": 2.31}, "structure": {"cell": {"a": 5.563, "b": 4.338, "c": 6.477, "beta": 122.09}, "sites": [["Ti", "2e", 0.2137, 0.25, 0.3777], ["Ti", "2e", 0.7467, 0.25, 0.9002], ["Fe", "2e", 0.1349, 0.25, 0.8261], ["Sb", "2e", 0.6606, 0.25, 0.3011]], "relaxed_in": "r²SCAN", "starting_structure": "a guess, made by putting other elements into a structure that a learned potential had relaxed, and scaling its cell"}, "ground_state": {"method": "r²SCAN", "program": "dft", "energy_above_hull_meV_per_atom": 137, "magnetic_order": "antiferromagnetic"}, "notes_on_the_results": {"notes": ["It isn't an altermagnet, since a translation takes one spin's atoms to the other's, which makes the two spins' bands the same at every k-point. None of the orders that were searched is one.", "The remaining notes are on the crystal's structure and ground state.", "The crystal's relaxation moved far from the starting structure.", "In its magnetic order, a distortion strains the crystal by up to 0.3% and shifts atoms by up to 0.03 Å, which is averaged out in the structure that is given."]}}